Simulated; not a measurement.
{"formula": "CaThN2", "space_group": "I4_1/amd", "property": "effective masses", "method": {"name": "r²SCAN without spin–orbit coupling or phonons, as the bare bands' conductivity masses, averaged over each edge's carriers at 300 K", "program": "The DFT code and BoltzTraP2 26.3.1", "known_error": "We have no test on the bands of thorium, whose masses depend strongly on the functional."}, "notes": ["A carrier's mass is the harmonic mean over directions.", "The distance to the next band is the least at one k-point, among the states within 0.1 eV of the edge.", "In reality an actinide's 5f bands are much changed by spin–orbit coupling and by correlation, which are left out, so the figures for any edge that is made of them are only a rough guide.", "Coordinates of k are in the reciprocal axes of the conventional cell.", "The remaining notes are on the crystal's structure and ground state.", "The gap in r²SCAN is typically 20 to 30% too narrow, by our tests.", "With spin–orbit coupling a gap in r²SCAN is usually too narrow, so it needn't be nearer the real one than the gap without."], "values": {"electron_mass_mₑ": 0.42, "electron_masses_by_direction_mₑ": {"in the ab plane": 0.31, "along c": 1.5}, "electron_density_of_states_mass_mₑ": 0.51, "effective_density_of_conduction_states_at_300_K_per_cm3": 9.3e+18, "conduction_bottom_at": "Γ", "distance_to_the_next_conduction_band_eV": 1.94, "hole_mass_mₑ": 0.99, "hole_masses_by_direction_mₑ": {"in the ab plane": 0.72, "along c": 4.1}, "hole_density_of_states_mass_mₑ": 4.6, "effective_density_of_valence_states_at_300_K_per_cm3": 2.5e+20, "valence_top_at": "near k = (0, 0, 0.55)", "distance_to_the_next_valence_band_eV": 0.0}, "structure": {"origin_choice": 2, "cell": {"a": 5.021, "c": 10.628}, "sites": [["Ca", "4a", 0, 0.75, 0.125], ["Th", "4b", 0, 0.25, 0.375], ["N", "8e", 0, 0.25, 0.1444]], "relaxed_in": "r²SCAN", "starting_structure": "a calculated one from the Open Quantum Materials Database"}, "ground_state": {"method": "r²SCAN", "program": "dft", "energy_above_hull_meV_per_atom": 0, "magnetic_order": "none"}, "notes_on_the_results": {"notes": ["Two bands meet at the valence top, to within 5 meV."]}, "run_times": {"this_property": ["r²SCAN single point with band energies, 3 runs (8 atoms, 75 k-points): from 8 s (bands at 1 k-point) to 25 s (bands at 187 k-points) on 4 vCPUs (Intel Xeon), summing to 47 s.", "r²SCAN single point with band energies, 4 runs (8 atoms, 75 k-points): from 5 s (bands at 255 k-points) to 18 s (bands at 320 k-points) on 16 vCPUs, summing to 45 s.", "BoltzTraP2, band interpolation and Boltzmann transport (8 atoms, 7 bands, 712 irreducible k-points): 27 s on 4 vCPUs (AMD EPYC).", "Together these used 17 vCPU-minutes."]}}